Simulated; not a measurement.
{"formula": "BaMo2TeO9", "space_group": "P2_1", "property": "refractive index and optical absorption", "method": {"name": "r²SCAN by independent particles, moved to HSE06's gap, without excitons, local fields, phonons or spin–orbit coupling", "program": "dft", "known_error": "In our tests on 54 crystals with direct gaps over 1.2 eV, it missed the refractive index measured below the gap by 3% on average, while Abbe numbers were about a quarter too high, and absorption near the edge was often only half the measured."}, "notes": ["If p, d or f levels of Te form a band edge, spin–orbit coupling mixes them, which can brighten a weak or forbidden transition, though not one that parity forbids.", "The onsets share the error of HSE06's gap. In our tests on 35 oxides of early transition metals to which it gave over 4 eV, HSE06's gap was always wider than the measured one, mostly an edge of absorption, by 1.0 eV on average.", "Coordinates of k are in the reciprocal axes of the conventional cell.", "The remaining notes are on the crystal's structure and ground state.", "In a wide-gap oxide of Ti, V, Nb, Ta, Mo or W, the gap in r²SCAN is typically 0 to 15% below the measured edge of absorption, by our tests."], "structure": {"cell": {"a": 5.566, "b": 7.488, "c": 8.852, "beta": 90.74}, "sites": [["Ba", "2a", 0.2221, 0, 0.4333], ["Mo", "2a", 0.2759, 0.5273, 0.2719], ["Mo", "2a", 0.2893, 0.7065, 0.8254], ["Te", "2a", 0.1168, 0.2682, 0.9227], ["O", "2a", 0.0029, 0.1492, 0.6947], ["O", "2a", 0.0393, 0.4864, 0.8312], ["O", "2a", 0.0484, 0.3492, 0.1289], ["O", "2a", 0.2103, 0.6868, 0.0578], ["O", "2a", 0.211, 0.7237, 0.6343], ["O", "2a", 0.2737, 0.3727, 0.4183], ["O", "2a", 0.4716, 0.9081, 0.8566], ["O", "2a", 0.4844, 0.0495, 0.171], ["O", "2a", 0.4823, 0.6845, 0.3363]], "relaxed_in": "r²SCAN", "starting_structure": "a measured one from the Crystallography Open Database"}, "values": {"refractive_index_at_long_wavelengths": 2.17, "electronic_permittivity": 4.71, "refractive_index_at_589_nm": 2.25, "refractive_index_at_589_nm_by_polarisation": {"at 37° from c": 2.16, "at 37° from a": 2.28, "along b": 2.3}, "birefringence_at_long_wavelengths": 0.118, "birefringence_at_589_nm": 0.14, "abbe_number": 21, "onset_of_direct_absorption_at_1_per_μm_eV": 4.17, "onset_above_band_gap_eV": 0.07, "onset_of_direct_absorption_at_10_per_μm_eV": 4.3, "direct_absorption_at_589_nm_per_μm": 0, "efficiency_of_an_ideal_solar_cell_0.5_μm_thick_by_direct_absorption_percent": 0.0}, "measured": ["Measured: size of the birefringence 0.97 (β, monoclinic, single crystal, at 499654 nm, size of n_z - n_y (dielectric axes), n_y larger, at 0.6 THz, terahertz time-domain spectroscopy).", "Measured: size of the birefringence 1.93 (β, monoclinic, single crystal, at 499654 nm, n_y - n_x (dielectric axes), at 0.6 THz, terahertz time-domain spectroscopy)."], "ground_state": {"method": "r²SCAN", "program": "dft", "energy_above_hull_meV_per_atom": 4, "magnetic_order": "none"}, "notes_on_the_results": {"notes": ["Every transition is moved up by 0.98 eV, which makes the least direct gap 4.17 eV, as in HSE06. The band gap in HSE06 is 4.09 eV, and without phonons nothing is absorbed between the two.", "The transition across r²SCAN's least direct gap, at a point near k = (0.14, 0, 0.12), is weak: its Kane energy 2|p|²/m is 0.12 eV, as a mean over polarisations. The first transition at that point whose mean Kane energy is 1 eV or more lies 1.10 eV higher.", "The polarisations' onsets lie close together: their spread, from where one reaches 1 per μm to where all do, is 0.06 eV.", "Up to 11 eV, the mean ε₂, smoothed, has peaks of 6.4 at 5.6 eV and 4.8 at 8.6 eV."]}, "run_times": {"this_property": ["HSE06 single point with band energies (26 atoms, 16 k-points, bands at 4 k-points): 42 s on 16 vCPUs (AMD EPYC).", "r²SCAN single point with independent-particle optics, 2 runs (26 atoms, 48 k-points): 66 s (1 k-point for the optics, 72 empty bands) and 13 min (109 empty bands) on 4 vCPUs (AMD EPYC).", "Together these used 69 vCPU-minutes."]}}